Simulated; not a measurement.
{"about": "The threshold displacement energy is the least kinetic energy that one atom of a crystal has to be given for a defect to be left behind. It decides which ions and electrons damage the crystal in plasma etching, ion implantation and electron microscopy, and it depends strongly on the direction of the kick.", "case": "N, bonded to 3 Si, in Si2N2O (sinoite structure), kicked in one direction (about 3° off the line of one of its bonds, away from that neighbour, 60° from pointing at a bonded neighbour)", "series": ["Displacing N, bonded to 3 Si, in Si2N2O (sinoite structure), as the kick's direction (indexed in axes of about 8.9, 5.5 and 4.8 Å) changes", "Displacing an atom X, bonded to 3 A, in crystals A2X2Z of the sinoite structure, with the kick's direction fixed (about 3° off the line of one of its bonds, away from that neighbour, 60° from pointing at a bonded neighbour), as the crystal changes"], "method": "Born–Oppenheimer molecular dynamics in r²SCAN, in VASP (plane waves to 400 eV, the PAW files Si_GW, N_GW_new, O_GW_new, the Γ point alone, no spin, and Gaussian smearing of 0.1 eV), in a cell of 200 atoms at the lattice constants of r²SCAN. One atom of the relaxed crystal is given the kick, and our own velocity Verlet integrator moves the atoms on VASP's forces. Friction on the half of the atoms that lie farthest from the kick stands in for the rest of the crystal. A trajectory ends once every atom is back on a site of its own element, though not necessarily its first one, or once the damage has stopped changing. What is left is then relaxed, and counts as damage if an atom is still out of place and the cell lies over 0.5 eV above the perfect one. The kick is raised in strides of 20%, or more while no atom gets far, and the first stride that leaves damage is halved. Where an atom first went over 1.8 bonds and came back, at under two thirds of the threshold, the kicks 9.5% on either side are tried too. In this direction the damage was watched three times as long as in others, since that of one kick had healed, or seemed to change, after the usual time.", "limits": "The nuclei are classical and start at rest, with no thermal or zero-point motion, which would blur the threshold. The electrons stay in their lowest state without spin, so excited states and doping play no part. The cell as a whole is neutral, though a vacancy and an interstitial in it can take opposite charges. Damage counts as lasting if it's still there at the end, however small the barrier to its healing, so much of it may not survive at room temperature. A stronger kick doesn't always leave more damage, and a narrow window of damage can be missed between the kicks that were tried, or below them.", "tests_of_the_method": "The cell's size, the friction and the rules for ending a trajectory were tested without DFT, on 180 thresholds in eight classical models of Si, diamond, SiC, GaN, CdTe, quartz and MgO, against longer runs in cells of about 4,000 atoms with no friction, and with the damage relaxed in both. Of the thresholds for any damage, 60% were the same and 86% within 20%, but 8% differed by over a factor of 1.5, and those for a vacancy and an interstitial did about as well. In the same models a search in steps of 9.5% found a lower window of damage in a tenth of the cases, a median 30% lower. The PAW files' errors at short range are from two free atoms' energy in r²SCAN, in VASP at 400 eV, less that with all electrons, in PySCF. Of 24 relaxed vacancy–interstitial pairs that were drawn at random (in Al2O3, AlN, GaAs, Ge, MgO, Si3N4, SiC, SiGe, SiO2), and run for 0.5 ps at about 250 K, 24 lasted. ", "lab_check": "In oxides this method missed its check against measurements. It sets r²SCAN's least threshold for a vacancy and an interstitial, over 10 to 16 directions, against one study's least threshold for each atom, as measured by irradiation with electrons: Al in Al2O3, 16.4 against 18 eV (−9%, Radiation Effects 74, 181 (1983)); O in Al2O3, 21.6 against 76 eV (−72%, Radiation Effects 74, 181 (1983)); O in MgO, 19.7 against 49 eV (−60%, J. Chem. Phys. 90, 807 (1989)). Other measurements for O in Al2O3 run from 40 to 90 eV. The median error is 60%, against a pass mark of 25%. Of the 3 pairs whose measured values differ by a factor of 1.5 or more, 3 are in the right order, against a mark of 80%, and the error in their log ratios is 81% of those ratios' size, against a mark of 50%. That is 3 of the 6 atoms that were planned, and the rest were left out for their cost and their little use in chips. Our damage may be among any element and has to last only a picosecond or less, whereas a measurement is put down to one element, and sees only defects that last far longer. The cause of the miss isn't known. These lowest pairs were each run for 0.5 ps at about 280 K and at 890 K. That of O in Al2O3 healed in one of its two runs, but the next lowest, at 23.7 eV, lasted, as did the other two.", "crystal_in_r²SCAN": {"name": "Si2N2O (sinoite structure)", "axes_in_which_directions_are_indexed_Å": {"a": [8.882, 0.0, 0.0], "b": [0.0, 5.493, 0.0], "c": [0.0, 0.0, 4.853]}, "volume_per_atom_Å³": 11.84, "masses_Da": {"Si": 28.08, "N": 14.01, "O": 16.0}, "shortest_distance_between_the_supercell's_images_Å": 14.3, "the_struck_atom's_bonds_Å": {"Si": [1.72, 1.72, 1.73]}, "the_struck_atom's_Bader_charge": -2.3, "mean_Bader_charges": {"Si": 3.12, "N": -2.3, "O": -1.63}}, "direction": {"name": "about 3° off the line of one of its bonds, away from that neighbour, 60° from pointing at a bonded neighbour", "unit_vector": [0.193, 0.136, 0.972], "atoms_near_its_line": [{"element": "Si", "ahead_Å": 0.74, "aside_Å": 1.55}, {"element": "Si", "ahead_Å": 0.87, "aside_Å": 1.49}, {"element": "N", "ahead_Å": 2.28, "aside_Å": 1.71}, {"element": "N", "ahead_Å": 2.54, "aside_Å": 1.13}, {"element": "Si", "ahead_Å": 3.0, "aside_Å": 1.13}, {"element": "N", "ahead_Å": 4.72, "aside_Å": 1.15}]}, "threshold_displacement_energy_in_r²SCAN": {"for_any_lasting_damage": {"eV": 26.0, "between_eV": [24.8, 27.1]}, "for_a_vacancy_and_an_interstitial": {"eV": 26.0, "between_eV": [24.8, 27.1]}, "about": "Each is the middle of the two kicks that it lies between. The second needs an empty site: one that is left over when as many sites as possible are each given an atom of their own, within 0.8 of their shortest bond, or 0.65 for an atom of another element that has a nearer site. In this open network, an atom with up to four neighbours also fills its first site while it keeps half of them, and has no bond to its own element. And a left-over site with up to four neighbours counts as empty only if the changes in all the atoms' coordination numbers, taken without sign and with 2 more for each bond between anions, add up to more than its own number of neighbours. Otherwise the network is taken to have only switched bonds. The second is usually sought up to three times the first, or 153 eV. The first also counts switched bonds and swapped atoms, if they cost over 0.5 eV. Either counts damage among any of the crystal's elements, and not only the struck one."}, "kicks_tried_in_r²SCAN": [{"kick_eV": 11.9, "outcome": "no damage: the crystal healed", "farthest_move_of_the_struck_atom_Å": 1.48, "most_kinetic_energy_of_another_atom_eV": 1.5, "fs": 67, "steps": 37, "drift_in_energy_as_percent_of_the_kick": 0.7}, {"kick_eV": 14.3, "outcome": "no damage: the crystal healed", "farthest_move_of_the_struck_atom_Å": 2.33, "most_kinetic_energy_of_another_atom_eV": 1.2, "fs": 294, "steps": 107, "drift_in_energy_as_percent_of_the_kick": 2.1}, {"kick_eV": 17.2, "outcome": "no damage: the crystal healed", "farthest_move_of_the_struck_atom_Å": 2.96, "most_kinetic_energy_of_another_atom_eV": 2.0, "fs": 471, "steps": 164, "drift_in_energy_as_percent_of_the_kick": 1.7}, {"kick_eV": 20.6, "outcome": "no damage: the crystal healed", "farthest_move_of_the_struck_atom_Å": 3.09, "most_kinetic_energy_of_another_atom_eV": 2.8, "fs": 380, "steps": 148, "drift_in_energy_as_percent_of_the_kick": 0.6}, {"kick_eV": 24.8, "outcome": "no damage: the crystal healed", "farthest_move_of_the_struck_atom_Å": 3.53, "most_kinetic_energy_of_another_atom_eV": 3.0, "fs": 250, "steps": 126, "drift_in_energy_as_percent_of_the_kick": 0.0}, {"kick_eV": 27.1, "outcome": "damage (empty sites: 1 N; atoms between sites or sharing one: 1 N and 1 O)", "farthest_move_of_the_struck_atom_Å": 4.12, "most_kinetic_energy_of_another_atom_eV": 3.1, "stored_energy_eV": 11.61, "fs": 682, "steps": 232, "drift_in_energy_as_percent_of_the_kick": -0.7}, {"kick_eV": 29.7, "outcome": "damage (empty sites: 1 N; atoms between sites or sharing one: 1 O; atoms on another element's site: 1 N)", "farthest_move_of_the_struck_atom_Å": 5.1, "most_kinetic_energy_of_another_atom_eV": 3.1, "stored_energy_eV": 9.91, "fs": 701, "steps": 261, "drift_in_energy_as_percent_of_the_kick": -0.3}], "course_of_the_weakest_damaging_kick_in_r²SCAN": {"kick_eV": 27.1, "columns": ["fs", "the struck atom's distance from its site, Å", "its kinetic energy, eV", "the cell's potential energy, eV"], "rows": [[2.33, 0.44, 24.6, 2.52], [3.5, 0.65, 22.57, 4.5], [5.34, 0.97, 19.68, 7.18], [7.98, 1.38, 16.14, 10.25], [11.66, 1.89, 12.34, 13.15], [17.79, 2.55, 7.5, 14.66], [26.72, 3.24, 3.76, 16.36], [40.22, 3.86, 0.66, 21.69], [58.88, 4.12, 0.21, 22.32], [86.81, 3.76, 0.69, 20.63], [130.69, 3.3, 0.61, 18.96], [194.84, 3.42, 0.32, 17.14], [293.01, 3.75, 0.11, 15.82], [440.38, 3.37, 0.01, 14.38], [657.92, 3.5, 0.02, 12.8]], "highest_potential_energy": {"eV": 22.42, "as_percent_of_the_kick": 83, "fs": 55.4, "the_struck_atom's_distance_from_its_site_Å": 4.11}, "most_kinetic_energy_of_another_atom": {"element": "N", "eV": 3.09, "fs": 23.2}, "closest_approaches_Å": {"N–N": 1.31, "N–O": 1.26, "N–Si": 1.42, "O–O": 2.36, "O–Si": 1.43, "Si–Si": 2.43}, "error_of_the_PAW_files_for_two_free_atoms_that_close_as_percent_of_the_kick": {"N–N": 0.1, "N–O": 0.3, "N–Si": 0.1, "O–Si": 0.3}}, "what_it_leaves_in_r²SCAN": {"kick_eV": 27.1, "the_struck_atom_ends": "sharing a site of O with an atom of O, 3.5 Å from its start", "empty_sites": [{"element": "N", "from_the_struck_atom's_site_Å": 0.0}], "atoms_out_of_place": 2, "those_atoms": [{"atom": "the struck N (number 4)", "moved_Å": 3.5, "nearest_site": "O", "from_that_site_Å": 1.13, "from_the_nearest_empty_site_or_its_periodic_image_Å": 3.5, "shares_that_site_with_number": 8, "neighbours_Å": [["O", 1.62], ["Si", 1.67]]}, {"atom": "another O (number 8)", "moved_Å": 0.54, "nearest_site": "O", "from_that_site_Å": 0.54, "from_the_nearest_empty_site_or_its_periodic_image_Å": 4.8, "shares_that_site_with_number": 4, "neighbours_Å": [["Si", 1.61], ["N", 1.62], ["Si", 1.86]]}], "atoms_that_took_a_like_atom's_site": 0, "stored_energy_eV": 11.61, "stored_as_percent_of_the_kick": 43}, "energies_by_method": {"about": "Single points in VASP, without spin, on the r²SCAN structures from the kick of 27.1 eV, each less the perfect cell's energy in the same method. They show how far the methods agree on the energies behind the threshold, and aren't thresholds themselves.", "potential_energy_of_its_highest_frame": {"r²SCAN": {"eV": 22.42}, "PBEsol": {"eV": 20.68, "percent_over_r²SCAN": -7.7}, "RPBE": {"eV": 20.35, "percent_over_r²SCAN": -9.2}, "HSE06": {"eV": 23.1, "percent_over_r²SCAN": 3.0}, "with_other_settings": {"r²SCAN on four k-points": {"eV": 22.42, "percent_over_r²SCAN": 0.0}}, "the_methods_agree_on_its_sign": true}, "energy_stored_in_the_relaxed_damage": {"r²SCAN": {"eV": 11.61}, "PBEsol": {"eV": 10.89, "percent_over_r²SCAN": -6.2}, "RPBE": {"eV": 10.84, "percent_over_r²SCAN": -6.6}, "HSE06": {"eV": 11.7, "percent_over_r²SCAN": 0.7}, "with_other_settings": {"r²SCAN on four k-points": {"eV": 11.61, "percent_over_r²SCAN": 0.0}}, "the_methods_agree_on_its_sign": true}, "spin": "In r²SCAN, a start from parallel moments on the atoms around the damage finds no lower state with spin."}, "projectiles_from_r²SCAN's_threshold_for_any_damage": {"about": "The least energy with which each could hand a free atom of this element 26.0 eV, in one head-on collision. These aren't a real ion's thresholds: it loses energy on its way in and pushes on several atoms at once, but in a compound can hand on more by way of another element's atom.", "ions_eV": {"H": 104.0, "He": 37.6, "B": 26.4, "F": 26.6, "Ar": 33.8, "As": 49.0, "Xe": 74.6}, "electron_keV": 145.0}, "structures": {"about": "Lengths are in Å, positions are Cartesian, and atoms are counted from 0.", "primitive_cell": {"symbols": ["Si", "Si", "Si", "Si", "N", "N", "N", "N", "O", "O"], "cell": [[4.4412, -2.7465, 0.0], [4.4412, 2.7465, 0.0], [0.0, 0.0, 4.8528]], "positions": [[1.5688, -0.8306, 0.0012], [7.3137, 0.8306, 2.4276], [7.3137, -0.8306, 0.0012], [1.5688, 0.8306, 2.4276], [1.9322, -0.6825, 1.6759], [6.9502, 0.6825, 4.1023], [6.9502, -0.6825, 1.6759], [1.9322, 0.6825, 4.1023], [4.4412, 1.5741, 4.5989], [4.4412, -1.5741, 2.1725]]}, "struck_atom_of_the_primitive_cell": 4, "supercell_in_primitive_vectors": [[2, 0, 2], [-2, -1, 1], [2, -2, -2]], "struck_atom_of_the_supercell": {"number": 4, "starts_at": [-6.95, -0.683, 6.529]}, "supercell_after_the_kick_of_27.1_eV": {"symbols": ["Si", "Si", "Si", "Si", "N", "N", "N", "N", "O", "O", "Si", "Si", "Si", "Si", "N", "N", "N", "N", "O", "O", "Si", "Si", "Si", "Si", "N", "N", "N", "N", "O", "O", "Si", "Si", "Si", "Si", "N", "N", "N", "N", "O", "O", "Si", "Si", "Si", "Si", "N", "N", "N", "N", "O", "O", "Si", "Si", "Si", "Si", "N", "N", "N", "N", "O", "O", "Si", "Si", "Si", "Si", "N", "N", "N", "N", "O", "O", "Si", "Si", "Si", "Si", "N", "N", "N", "N", "O", "O", "Si", "Si", "Si", "Si", "N", "N", "N", "N", "O", "O", "Si", "Si", "Si", "Si", "N", "N", "N", "N", "O", "O", "Si", "Si", "Si", "Si", "N", "N", "N", "N", "O", "O", "Si", "Si", "Si", "Si", "N", "N", "N", "N", "O", "O", "Si", "Si", "Si", "Si", "N", "N", "N", "N", "O", "O", "Si", "Si", "Si", "Si", "N", "N", "N", "N", "O", "O", "Si", "Si", "Si", "Si", "N", "N", "N", "N", "O", "O", "Si", "Si", "Si", "Si", "N", "N", "N", "N", "O", "O", "Si", "Si", "Si", "Si", "N", "N", "N", "N", "O", "O", "Si", "Si", "Si", "Si", "N", "N", "N", "N", "O", "O", "Si", "Si", "Si", "Si", "N", "N", "N", "N", "O", "O", "Si", "Si", "Si", "Si", "N", "N", "N", "N", "O", "O"], "cell": [[8.8825, -5.4931, 9.7056], [-13.3237, 2.7465, 4.8528], [0.0, -10.9861, -9.7056]], "positions": [[-7.22, -0.87, 4.96], [-1.55, 0.84, 7.27], [-1.58, -0.82, 4.85], [-7.49, 1.05, 7.38], [-4.93, 0.63, 9.07], [-1.85, 0.71, 8.96], [-1.95, -0.66, 6.52], [-7.46, 0.74, 9.01], [-4.23, 2.06, 9.38], [-4.48, -1.58, 6.91], [-7.31, -6.38, -0.01], [-1.6, -4.64, 2.43], [-1.49, -6.24, 0.01], [-7.3, -4.7, 2.4], [-6.94, -6.21, 1.66], [-1.93, -4.8, 4.11], [-1.93, -6.15, 1.67], [-6.95, -4.84, 4.08], [-4.44, -3.94, 4.6], [-4.43, -7.08, 2.16], [-2.87, -3.55, -0.02], [2.78, -1.94, 2.41], [2.91, -3.56, 0.04], [-2.88, -1.89, 2.42], [-2.54, -3.41, 1.67], [2.51, -2.07, 4.1], [2.43, -3.44, 1.69], [-2.52, -2.05, 4.1], [-0.01, -1.18, 4.59], [-0.03, -4.32, 2.14], [-2.88, -3.56, 4.86], [2.86, -1.93, 7.29], [2.8, -3.61, 4.86], [-2.91, -1.88, 7.27], [-2.53, -3.41, 6.53], [2.5, -2.08, 8.97], [2.47, -3.43, 6.54], [-2.53, -2.03, 8.94], [0.0, -1.21, 9.47], [-0.02, -4.3, 7.06], [-2.89, -3.54, 9.7], [2.88, -1.94, 12.14], [2.87, -3.6, 9.72], [-2.88, -1.9, 12.13], [-2.51, -3.42, 11.38], [2.5, -2.09, 13.81], [2.53, -3.47, 11.4], [-2.51, -2.06, 13.81], [0.01, -1.17, 14.32], [0.02, -4.3, 11.94], [1.56, -0.83, -0.01], [7.35, 0.81, 2.47], [7.32, -0.84, 0.01], [1.55, 0.84, 2.43], [1.88, -0.68, 1.68], [6.87, 0.58, 4.08], [6.89, -0.69, 1.67], [1.92, 0.68, 4.11], [4.43, 1.57, 4.59], [4.35, -1.66, 1.95], [-2.85, -9.05, -4.84], [2.89, -7.42, -2.43], [2.87, -9.07, -4.85], [-2.81, -7.39, -2.41], [-2.46, -8.89, -3.18], [2.55, -7.57, -0.75], [2.52, -8.93, -3.17], [-2.28, -7.5, -0.79], [0.08, -6.54, -0.23], [0.02, -9.83, -2.71], [-2.65, -8.98, 0.0], [2.87, -7.42, 2.44], [2.89, -9.09, 0.0], [-2.86, -7.4, 2.42], [-2.4, -8.89, 1.69], [2.49, -7.56, 4.11], [2.53, -8.94, 1.68], [-2.54, -7.55, 4.11], [-0.03, -6.72, 4.6], [0.04, -9.84, 2.19], [-2.87, -9.07, 4.85], [2.86, -7.42, 7.28], [2.88, -9.08, 4.86], [-2.87, -7.41, 7.28], [-2.5, -8.92, 6.53], [2.49, -7.58, 8.96], [2.51, -8.94, 6.53], [-2.51, -7.55, 8.96], [-0.02, -6.66, 9.43], [0.01, -9.85, 7.03], [1.57, -6.32, -4.85], [7.31, -4.68, -2.43], [7.32, -6.35, -4.86], [1.61, -4.66, -2.42], [1.96, -6.17, -3.18], [6.95, -4.84, -0.76], [6.98, -6.2, -3.18], [2.06, -4.81, -0.77], [4.51, -3.91, -0.01], [4.46, -7.08, -2.71], [1.66, -6.3, 0.01], [7.27, -4.61, 2.33], [7.31, -6.36, -0.02], [1.52, -4.68, 2.43], [1.96, -6.18, 1.69], [6.85, -4.75, 4.0], [6.91, -6.16, 1.64], [1.82, -4.81, 4.12], [4.32, -4.12, 4.64], [4.43, -7.08, 2.17], [1.53, -6.34, 4.86], [7.29, -4.64, 7.25], [7.27, -6.26, 4.8], [1.54, -4.67, 7.3], [1.9, -6.19, 6.54], [6.95, -4.8, 8.93], [6.92, -6.14, 6.48], [1.93, -4.83, 8.97], [4.44, -3.95, 9.44], [4.42, -7.07, 7.01], [1.55, -6.34, 9.71], [7.31, -4.65, 12.13], [7.31, -6.31, 9.69], [1.58, -4.7, 12.17], [1.9, -6.2, 11.39], [6.94, -4.8, 13.8], [6.96, -6.17, 11.37], [1.98, -4.87, 13.85], [4.45, -3.9, 14.37], [4.43, -7.02, 11.88], [5.85, -3.59, 4.84], [11.79, -1.92, 7.3], [11.75, -3.57, 4.85], [6.0, -1.92, 7.26], [6.3, -3.45, 6.5], [11.41, -2.06, 8.97], [11.39, -3.42, 6.53], [6.37, -2.07, 8.94], [8.89, -1.21, 9.44], [8.87, -4.31, 7.02], [1.56, -11.82, -4.85], [7.33, -10.2, -2.47], [7.28, -12.0, -4.91], [1.58, -10.17, -2.42], [1.93, -11.68, -3.17], [6.97, -10.33, -0.78], [6.96, -11.71, -3.21], [1.93, -10.32, -0.74], [4.45, -9.45, -0.27], [4.42, -12.55, -2.66], [1.56, -11.83, 0.01], [7.32, -10.15, 2.41], [7.32, -11.83, -0.02], [1.6, -10.18, 2.44], [1.94, -11.69, 1.68], [6.96, -10.29, 4.08], [6.95, -11.67, 1.66], [1.97, -10.33, 4.11], [4.46, -9.39, 4.6], [4.44, -12.55, 2.19], [1.58, -11.83, 4.86], [7.34, -10.12, 7.27], [7.32, -11.8, 4.84], [1.58, -10.18, 7.28], [1.97, -11.69, 6.53], [6.98, -10.24, 8.95], [6.95, -11.62, 6.51], [1.95, -10.35, 8.95], [4.45, -9.41, 9.41], [4.47, -12.59, 7.08], [6.02, -9.1, -0.03], [11.73, -7.39, 2.43], [11.73, -9.07, 0.0], [6.0, -7.41, 2.4], [6.39, -8.92, 1.65], [11.35, -7.54, 4.1], [11.38, -8.91, 1.68], [6.38, -7.54, 4.07], [8.85, -6.56, 4.56], [8.89, -9.81, 2.17], [6.03, -9.05, 4.84], [11.76, -7.39, 7.29], [11.74, -9.05, 4.85], [6.0, -7.38, 7.25], [6.41, -8.89, 6.51], [11.41, -7.56, 8.97], [11.42, -8.91, 6.53], [6.36, -7.52, 8.93], [8.88, -6.68, 9.42], [8.92, -9.8, 7.05], [6.0, -14.57, -0.01], [11.76, -12.91, 2.43], [11.76, -14.56, 0.01], [6.02, -12.9, 2.42], [6.36, -14.41, 1.67], [11.39, -13.05, 4.1], [11.39, -14.42, 1.68], [6.39, -13.04, 4.09], [8.89, -12.15, 4.6], [8.87, -15.27, 2.18]]}}, "run_times": ["r²SCAN relaxation of the crystal's own cell in VASP (10 atoms): 422 s on 16 vCPUs (Intel Xeon).", "r²SCAN relaxation in VASP (200 atoms): 617 s on 32 vCPUs (Intel Xeon).", "a leg of a r²SCAN trajectory in VASP, 24 runs (200 atoms): 550 to 3,742 s each on 32 vCPUs (AMD EPYC, Intel Xeon).", "r²SCAN relaxation after a trajectory, in VASP, 2 runs (200 atoms): 734 to 3,301 s each on 32 vCPUs (AMD EPYC).", "single points in VASP (r²SCAN, PBEsol, RPBE), 3 runs (200 atoms): 349 to 1,015 s each on 32 vCPUs (AMD EPYC, Intel Xeon).", "single point in VASP (r²SCAN), 4 runs (200 atoms): 159 to 709 s each on 32 vCPUs (AMD EPYC, Intel Xeon).", "single points in VASP (r²SCAN, HSE06), 3 runs (200 atoms): 760 to 1,570 s each on 32 vCPUs (AMD EPYC).", "r²SCAN single point in VASP, with Bader's charges by critic2 (200 atoms): 233 s on 32 vCPUs (AMD EPYC)."]}